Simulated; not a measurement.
{"formula": "Zr6CrTe2", "space_group": "P-62m", "property": "orbital make-up of the electronic states", "method": {"name": "r²SCAN, with Löwdin's projections of the states", "program": "our DFT code", "known_error": "In our tests on 61 crystals, our DFT code and VASP agreed within 0.05 eV on a centre and 1 point on a share nine times in ten, but another choice of orbitals often changes a share by 10 to 60% of itself, and typically moves a centre by 0.1 eV, or by 0.3 for an early metal's d and 0.7 for a metal's p."}, "notes": ["Our DFT code projects the states on free atoms' orbitals, made orthogonal by Löwdin's method, and our own script averages over energy, so counts and shares are approximate.", "A shell's centre is the mean energy of the middle 80% of its filled states, over all its element's atoms, and its marks are the means around their 10% and 90% points. Its count includes its share of the bonds, so a formally empty shell has one too.", "Energies are from the Fermi level, and states are counted down to −17 eV. A shell may have gaps between its marks, so its centre is a mean and needn't be a level. Weight in a distant band can pull a mark far out, and the centre too.", "Densities of states are of both spins, and are converged to about 5%, except beside narrow peaks and in dips. Those at the Fermi level are averaged over about 0.1 eV, so beside a steep edge they take in its tail.", "The rest of the states lies in shells that aren't named, such as most elements' outer s, or in no orbital, as between the atoms. Most metals' empty p shells aren't projected on, so their neighbours' counts and shares take in part of that weight.", "These states are calculated without spin–orbit coupling, which would split Te 5p.", "The remaining notes are on the crystal's structure and ground state.", "r²SCAN can give a metal moments that are too large, or that the real one lacks, and can choose the wrong order.", "r²SCAN puts the magnetic metals Cr, Fe and Co too low in energy beside many of their compounds, so this crystal's energy above the hull may be too high."], "values": {"filled_shells": {"Zr 4d": {"electrons_per_atom": 3.2, "centre_eV": -1.77, "lower_mark_eV": -5.0, "upper_mark_eV": -0.4}, "Cr 3d": {"electrons_per_atom": 5.0, "centre_eV": -2.0, "lower_mark_eV": -2.6, "upper_mark_eV": -0.6}, "Te 5s": {"electrons_per_atom": 1.6, "centre_eV": -13.16, "lower_mark_eV": -13.6, "upper_mark_eV": -11.6}, "Te 5p": {"electrons_per_atom": 4.2, "centre_eV": -5.12, "lower_mark_eV": -6.3, "upper_mark_eV": -3.0}}, "states_at_the_fermi_level_per_eV_per_atom": 0.67, "mean_states_per_eV_per_atom_in_ranges_from_the_fermi_level": {"−1.5 to 0 eV": 0.9, "−0.3 to 0 eV": 0.59, "0 to 0.3 eV": 0.69, "0 to 1.5 eV": 0.82}, "shares_at_the_fermi_level_percent": {"Zr 4d": 80, "Cr 3d": 10, "Te 5p": 2, "the rest": 8}, "states_at_the_fermi_level_per_eV_per_atom_of_its_element": {"Zr 4d": 0.81, "Cr 3d": 0.59, "Te 5s": 0.007, "Te 5p": 0.051}}, "structure": {"cell": {"a": 7.768, "c": 3.755}, "sites": [["Zr", "3f", 0.4065, 0, 0], ["Zr", "3g", 0.7561, 0, 0.5], ["Cr", "1a", 0, 0, 0], ["Te", "2d", "1/3", "2/3", 0.5]], "relaxed_in": "r²SCAN", "starting_structure": "a calculated one from the Alexandria database"}, "ground_state": {"method": "r²SCAN", "program": "our DFT code", "energy_above_hull_meV_per_atom": 25, "magnetic_order": "antiferromagnetic"}, "notes_on_the_results": {"notes": ["Within 1.5 eV of the Fermi level the density of states, per eV and atom and averaged over about 0.1 eV, is highest (1.15) at −1.05 eV. It stays above half of that from −2.63 to −0.28 eV, which reaches beyond those 1.5 eV. Within 1.5 eV of the Fermi level it is lowest (0.55) at −0.25 eV."]}, "run_times": {"this_property": ["Our DFT code, r²SCAN single point with density of states (18 atoms, 150 k-points, 810-point k-mesh for the density of states, spin-polarised): 3.0 min on 16 vCPUs (AMD EPYC)."]}}